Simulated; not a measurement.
{"formula": "CsBiNb2O7", "space_group": "Pmc2_1", "property": "surface energy and band edges", "of": {"face": "(2 1 0)", "termination": "O, with O at 0.97 Å, O at 1.06 Å, Nb at 1.41 Å and CsBiO at 1.82 Å beneath it as cut"}, "method": {"name": "r²SCAN on a slab, with HSE06 for the band edges that are marked so", "program": "dft", "known_error": "In our tests on ten faces, ionisation energies were on average 0.4 eV off in HSE06 and 0.8 in r²SCAN, and up to 1.1 and 1.7 too low (MgO), and seven faces' affinities 0.3 and 0.4 eV off on average, and up to 0.9 and 1.2; the surface energy is untested."}, "notes": ["The band edges are the crystal's own, and leave out the face's states in the gap.", "The cut isn't flat, but goes round some atoms.", "The slab is bare and stoichiometric. A learned potential (PET-OMat) chose its cut and starting positions, from which r²SCAN relaxed it, with its middle held. A reconstruction may have been missed."], "caution": "Some of these results are doubtful; see the notes after them.", "values": {"surface_energy_J_per_m2": 0.68, "ionisation_energy_eV": 7.16, "electron_affinity_eV": 4.11, "ionisation_energy_hse06_eV": 7.79, "electron_affinity_hse06_eV": 3.83, "gap_at_face_eV": 2.69, "filled_surface_states_above_valence_top_eV": 0.36, "tensile_surface_stress_averaged_over_directions_N_per_m": 0.0, "outer_atoms_move_out_from_slab_middle_A": {"O": -0.12}}, "structure": {"cell": {"a": 11.539, "b": 5.417, "c": 5.495}, "sites": [["Cs", "2a", 0, 0.2426, 0], ["Bi", "2b", 0.5, 0.223, 0.0585], ["Nb", "4c", 0.2932, 0.2543, 0.4933], ["O", "2b", 0.5, 0.1773, 0.4547], ["O", "4c", 0.1409, 0.2752, 0.4968], ["O", "4c", 0.3169, 0.0547, 0.1737], ["O", "4c", 0.3409, 0.4664, 0.7626]], "relaxed_in": "r²SCAN", "starting_structure": "a calculated one from the Materials Project", "slab": {"atoms": 110, "thickness_A": 19.7, "surface_cell": {"a": 5.49, "b": 15.83, "gamma": 90.0}}}, "ground_state": {"method": "r²SCAN", "program": "dft", "energy_above_hull_meV_per_atom": 0, "magnetic_order": "none"}, "notes_on_the_results": {"notes": ["Relaxing moves O atoms by up to 1.3 Å, so the values are of a face that has rearranged, and may no longer end as it was cut.", "The cut breaks 9.2 Cs–O (3.08 to 3.24 Å), 6.9 Nb–O (2.08 to 2.43 Å) and 2.3 Bi–O (2.39 Å) bonds per nm², besides 4.6 Bi–O (2.73 to 2.78 Å) contacts, for the two new faces together.", "The values leave out spin–orbit coupling, which takes the crystal's gap from 3.05 to 3.04 eV, and can move both band edges.", "Another cut of this face gives 0.7 J/m².", "The remaining notes are on the crystal's structure and ground state.", "Without spin–orbit coupling, a wide gap in r²SCAN of an oxide of Bi is typically within about 10% of the measured edge of absorption."]}, "run_times": {"this_property": ["The learned potential PET-OMat, first guess at the structure, which DFT may not use (22 atoms): 12 s on 4 vCPUs (AMD EPYC).", "The learned potential PET-OMat, screening and relaxations of candidate slabs, 2 runs (at most 128 atoms): 2.7 min (1 face) and 9.2 min (14 faces) on 16 vCPUs (AMD EPYC).", "r²SCAN relaxation in a fixed cell, 6 runs (cell with vacuum): from 12 s (22 atoms, 9 k-points, 5 steps) to 2.8 min (110 atoms, 6 k-points, 12 steps) on 16 vCPUs (AMD EPYC), summing to 7.0 min.", "r²SCAN single point, 4 runs (22 atoms): from 20 s (9 k-points, cell with vacuum) to 36 s (56 k-points) on 4 vCPUs (AMD EPYC), summing to 1.9 min.", "r²SCAN single point, 7 runs (cell with vacuum): from 15 s (66 atoms, 3 k-points) to 97 s (110 atoms, 8 k-points) on 16 vCPUs (AMD EPYC), summing to 4.9 min.", "r²SCAN single point with band energies, 3 runs (cell with vacuum): from 47 s (44 atoms, 16 k-points, bands at 28 k-points) to 3.1 min (110 atoms, 8 k-points, bands at 18 k-points) on 16 vCPUs (AMD EPYC), summing to 6.8 min.", "r²SCAN single point with band energies, 2 runs (22 atoms, bands at 1 k-point): 18 s (18 k-points) and 21 s (24 k-points) on 4 vCPUs (AMD EPYC).", "HSE06 single point with band energies (22 atoms, 18 k-points, bands at 3 k-points): 26 s on 16 vCPUs (AMD EPYC).", "HSE06 single point, 3 runs (cell with vacuum): from 23 s (22 atoms, 9 k-points) to 1.9 min (66 atoms, 3 k-points) on 16 vCPUs (AMD EPYC), summing to 3.6 min.", "Together these used 9.4 vCPU-hours.", "These runs were for 3 cuts of its faces together."]}}